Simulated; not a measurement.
{"formula": "La3Ni4Ge2Si2", "space_group": "Immm", "property": "Bader charges", "method": {"name": "r²SCAN, with Bader's analysis of the density", "program": "our DFT code", "known_error": "In our tests on over 100 crystals, our DFT code's and VASP's mean charges of an element differed by 0.01 e in the median, and by about 0.3 e at most, in perchlorates, where our DFT code's match a calculation with all the electrons."}, "notes": ["Sites are numbered by element in the order of the structure's list, and are given only where an element's atoms differ by 0.05 e or more.", "A Bader charge is not an oxidation state: in a salt it's usually smaller, and in an alloy it also counts how the atoms share the space.", "Our own script averages the atoms' charges, and gives any maximum of the density on a bond between two like atoms of a non-metal or metalloid to those atoms.", "Electrons between the atoms, as in an electride, count as an atom's unless the density has a maximum there."], "values": {"mean_charges_e": {"La": 1.52, "Ni": -0.57, "Ge": -0.91, "Si": -0.23}, "charges_of_unlike_sites_e": {"Ni1": -0.51, "Ni2": -0.62}, "mean_basin_volumes_Å3": {"La": 21.3, "Ni": 16.1, "Ge": 22.9, "Si": 16.5}}, "structure": {"cell": {"a": 4.197, "b": 4.147, "c": 23.818}, "sites": [["La", "2a", 0, 0, 0], ["La", "4j", 0.5, 0, 0.3486], ["Ni", "4i", 0, 0, 0.2483], ["Ni", "4j", 0.5, 0, 0.1045], ["Ge", "4i", 0, 0, 0.4457], ["Si", "4j", 0.5, 0, 0.2029]], "relaxed_in": "r²SCAN", "starting_structure": "a calculated one from the Open Quantum Materials Database"}, "ground_state": {"method": "r²SCAN", "program": "our DFT code", "energy_above_hull_meV_per_atom": 16, "magnetic_order": "none"}, "run_times": {"this_property": ["Our DFT code, r²SCAN single point with Bader charges (11 atoms, 480 k-points): 19 s on 16 vCPUs (AMD EPYC)."]}}